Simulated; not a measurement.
{"formula": "PbTiO3", "space_group": "P4mm", "property": "point defect", "of": {"defect": "Cl on O's site", "site": ["O", "1b", 0.5, 0.5, 0.8397]}, "method": {"name": "HSE06 supercell at one k-point, with the atoms relaxed from where r²SCAN left them after a search in PBEsol, and corrected for its size, with r²SCAN's changes of energy in a larger supercell of 125 atoms", "program": "VASP 6.6.1, with our DFT code for the band gap and the permittivities, and pydefect 0.10.1 for the correction", "known_error": "Twenty donors' levels were 0.13 eV from measured ones on average, but the eight deeper than 0.1 eV were 0.3 off and the worst 1.2; those tests had no larger supercell and no relaxation in the hybrid."}, "notes": ["Only the nearest neighbours are listed, so longer bonds may be left out. An element's sites are numbered in the order in which the structure lists them.", "In such a compound of Pb and Ti, HSE06's gap may be too wide as well as too narrow, and the levels' depths err with it.", "The remaining notes are on the crystal's structure and ground state.", "The gap in r²SCAN is typically 20 to 30% too narrow, by our tests."], "caution": "Some of these results are doubtful; see the notes after them.", "structure": {"cell": {"a": 3.842, "c": 4.486}, "sites": [["Pb", "1a", 0, 0, 0], ["Ti", "1b", 0.5, 0.5, 0.4515], ["O", "1b", 0.5, 0.5, 0.8397], ["O", "2c", 0.5, 0, 0.3486]], "relaxed_in": "r²SCAN", "starting_structure": "a measured one from the Crystallography Open Database"}, "values": {"host_band_gap_eV": 3.12, "stable_charges": [1, 0], "further_charges_may_be_stable": true, "transition_levels": [{"charges": "+1/0", "above_valence_band_eV": 2.32, "below_conduction_band_eV": 0.8}], "capture_of_a_carrier": {"charge_before": 0, "captures": "hole", "zero_phonon_line_eV": 2.32, "relaxation_energy_eV": 0.87, "mean_phonon_energy_meV": 84, "huang_rhys_factor": 10.4, "classical_barrier_to_nonradiative_capture_eV": 0.6, "emission_peak_if_radiative_eV": 1.45, "emission_width_at_300_K_eV": 0.66}}, "ground_state": {"method": "r²SCAN", "program": "our DFT code", "energy_above_hull_meV_per_atom": 0, "magnetic_order": "none"}, "notes_on_the_results": {"notes": ["Charges from +1 to −1 were calculated, in a supercell of 60 atoms whose images lie 9.7 Å apart. There, at one mean-value k-point, away from Γ, VASP relaxed 15 defect structures with PBEsol, and then, with r²SCAN, the best at each charge that the defect held. A relaxation stops, often at its first step in the second functional, once it is predicted to gain under 4 meV more in the first or 8 meV in the second, and that gain is counted. One that runs out of steps may have up to 50 meV left. The size correction (after Kumagai and Oba) uses a static permittivity of 17 to 52 by axis. Each of two sites of O had its own search through the charges. The numbers here are for the site O1, on which the defect costs least in r²SCAN, to within 0.05 eV, at a charge of 0.", "VASP then relaxed the perfect cell and two of the defect's structures in HSE06, on the same lattice. The perfect cell's atoms moved by up to 0.03 Å, which gained 0.11 eV, and the defect's structures were given the same moves beforehand. The valence-band top is the perfect cell's highest level, moved by r²SCAN's step from its k-point to the true top. The gap of 3.12 eV is HSE06's by our DFT code on r²SCAN's structure, plus the 0.06 eV by which relaxing widened it at the cell's k-point. These values leave out spin–orbit coupling, which narrows the ground state's gap by 0.02 eV.", "With r²SCAN, VASP also relaxed the states that are stable or nearly so in a larger supercell, of 125 atoms whose images lie 12.4 Å apart, and corrected them likewise. That changed their energies by −0.03 eV at +1 and −0.05 eV at 0. HSE06 wasn't run in that cell, and its energies at those charges are given the same changes.", "As the Fermi level rises through the gap, the defect's charge goes from +1 to 0. (+1/0) lies 2.32 eV above the valence-band top and 0.80 eV below the conduction-band bottom. No negative state was found to be stable in the gap (but no starting structure put a second electron into the first one's distortion).", "Counting from the valence-band top, the study from r²SCAN's energies, in HSE06's gap of 3.06 eV on r²SCAN's structure, has (+1/0) at 2.60 eV. That study's energy at a charge of 0 isn't plain r²SCAN's, whose self-interaction tends to spread a carrier. The trapped electron's energy is taken from its orbital, as calculated in the same structure without that carrier.", "At a charge of +1, it has 2 Ti at 2.39 to 2.84 Å and 3 Pb at 2.90 Å, where O had 2 Ti at 1.71 to 2.77 Å and 3 Pb at 2.83 Å. At a charge of 0, with one unpaired electron and 88% of the atoms' spin on one Ti, it has 2 Ti at 2.38 to 2.79 Å, where O had 2 Ti at 1.71 to 2.77 Å.", "The defect's own relaxation in HSE06 gained 0.02 eV at +1 and 0.02 eV at 0. With self-interaction taken out, the study in r²SCAN traps an electron 0.46 eV from the conduction-band bottom, at a charge of 0. Methods can differ by half an eV or more on such a carrier, even on one structure.", "At a charge of 0 the defect can capture a hole from the valence-band top, which frees 2.32 eV. The atoms then move, by 2.2 amu^½ Å in mass-weighted distance, and give 0.87 eV to phonons, so the emission peaks at 1.45 eV. Of that relaxation, 0.29 eV is the correction for the cell's size, mostly for the ions' polarisation beyond it. The motion and its forces are only those within the cell. By the forces that set off that motion, the phonons' mean energy is 84 meV, and so the Huang–Rhys factor is 10. That makes the band 0.64 eV wide at half its height in the cold, and 0.66 eV at 300 K. The two states' parabolas cross 0.60 eV up, which is the classical barrier to capture without light. Any error in HSE06's gap passes into these energies. Stiff modes rule the phonons' mean energy, so the Huang–Rhys factor is a lower bound. In our one test, HSE06 put the emission of C in GaN 0.6 eV too low.", "The levels on the other site are only for information, and are from r²SCAN's energies in the first supercell, counted from HSE06's valence-band top. On O2 it costs 1.20 eV more in mid-gap, and has (+1/0) shallow, about 0.011 eV from the conduction-band bottom by a hydrogen-like model.", "The remaining notes are on the crystal's structure and ground state.", "Its cell's c ends 8% longer than in the measured structure from which it began, which is beyond the usual error."]}, "run_times": {"this_property": ["Our DFT code, r²SCAN single point, 2 runs (5 atoms): 3 s (150 k-points) and 5 s (588 k-points) on 4 vCPUs (AMD EPYC).", "Our DFT code, HSE06 single point with band energies (5 atoms, 180 k-points, bands at 2 k-points): 19 s on 16 vCPUs (AMD EPYC).", "Our DFT code, r²SCAN single point with band energies (5 atoms, 256 k-points, bands at 4 k-points): 7 s on 4 vCPUs (Intel Xeon).", "Our DFT code, r²SCAN DFPT Γ-point phonons, permittivity and Born charges with their ground state (5 atoms, 150 k-points, further k-points of its own for the field's response): 19 s on 4 vCPUs (Intel Xeon 6975P-C).", "pydefect, finite-size charge corrections, 23 runs: 2 to 3 s each on 4 vCPUs, summing to 56 s.", "Its runs, timed or not, include those on the perfect crystal, and the semilocal search for the defect's structures."]}}